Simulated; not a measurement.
{"formula": "Ag4Au5", "space_group": "I4/mmm", "property": "optical response and colour of a metal", "method": {"name": "r²SCAN", "program": "dft", "known_error": "In our tests on 21 metals, its reflectance near 633 nm missed the measured one by 4 percentage points in the median, but by 19 to 28 in copper, TiN and AuAl₂, and in an earlier test by 38 in VN."}, "notes": ["The spectrum is that of independent particles, without local fields or spin–orbit coupling. The free electrons' damping isn't calculated, but taken as 0.1 eV. The transitions between bands are smeared by 0.1 eV, and their lifetimes, which would smooth peaks and dips, are left out.", "A reflectance is a flat surface's at normal incidence, and the colour is that of its mirror reflection in daylight. They and ε are means over polarisations. The film is free-standing and has that mean ε, and the sunlight is AM1.5G. The sphere is far smaller than the wavelength, and a value for a range is a mean over photon energy. The dip is the lowest clear local minimum from 390 to 750 nm, and its place is only rough.", "r²SCAN puts the filled d bands of Ag and Au too high, so any transitions from them begin too low, in a true metal by some tenths of an eV.", "The lowest plasmon is taken as the first energy at which ε₁ rises through zero with an ε₂ under 2, or under 5 if that zero is sharp."], "structure": {"cell": {"a": 8.682, "c": 4.154}, "sites": [["Ag", "8h", 0.3335, 0.3335, 0], ["Au", "2a", 0, 0, 0], ["Au", "8i", 0.3322, 0, 0]], "relaxed_in": "r²SCAN", "starting_structure": "a calculated one from the Alexandria database"}, "values": {"unscreened_plasma_energy_of_free_electrons_eV": 7.44, "least_unscreened_plasma_energy_over_polarisations_eV": 7.36, "polarisation_of_plasmon_and_onset": "none, as they are those of the mean ε", "lowest_plasmon_eV": null, "interband_onset_eV": null, "reflectance_percent": {"450 nm": 37, "550 nm": 88, "633 nm": 93, "650 nm": 93}, "permittivity_at_633_nm": {"ε1": -15, "ε2": 2.4}, "dip_in_reflectance": {"wavelength_nm": 440, "reflectance_percent": 36}, "interband_ε2": {"0.5 eV": 110, "0.75 eV": 35, "1 eV": 13, "1.25 eV": 6.4, "1.5 eV": 3.6, "2 eV": 1.6, "3 eV": 6.2, "5 eV": 4.4}, "plasmonic_quality_−ε1/ε2_at_633_nm": 6.3, "colour_CIELAB": {"L*": 94, "a*": -7, "b*": 40, "C*": 40}, "sunlight_absorbed_by_an_opaque_piece_percent": 17, "daylight_through_a_10_nm_film_percent": 63, "width_of_hyperbolic_range_eV": 0.0, "absorption_of_a_small_sphere_in_water_um2_per_um3": {"400 to 700 nm": 38, "700 to 1350 nm": 0.84}, "mean_interband_ε2_from_800_to_2500_nm": 25}, "ground_state": {"method": "r²SCAN", "program": "dft", "energy_above_hull_meV_per_atom": 2, "magnetic_order": "none"}, "notes_on_the_results": {"notes": ["The free electrons' plasma energy is 7.44 eV (7.5 across c and 7.4 along c). The mean ε₁ first rises through zero at 5.93 eV, but with an ε₂ of 3.4 that is too damped to count as a plasmon. With such a loss a zero counts only if its width is under a fifth of its energy, and this one's width is more than that energy. The mean ε has no plasmon up to 22 eV.", "Up to 8 eV, the mean ε₂ of the transitions between bands has a local peak of 6.7 at 3.4 eV. It is already over 1 at 0.3 eV, the lowest energy that is looked at, so no onset is given.", "At 633 nm, depending on the polarisation, it reflects 93% across c and 91% along c, a contrast of 2 points.", "Between 0.5 and 5 eV, a small sphere of it in water absorbs with its most prominent peak at 2.49 eV, where its cross-section for each volume is 108 μm² per μm³ and ε is −3.9 + 2.3i for the polarisation that absorbs most. The sphere's plasmon needs ε₁ near −3.5 and a small ε₂."]}, "run_times": {"this_property": ["r²SCAN single point with independent-particle optics (9 atoms, 375 k-points, 134 bands, k·p interpolation between the k-points): 2.0 min on 4 vCPUs (Intel Xeon)."]}}